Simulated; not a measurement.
{"formula": "MnFe3Si8", "space_group": "P4/mmm", "property": "surface energy and work function", "of": {"face": "(0 0 1)", "terminations": ["Si, with Mn at 1.39 Å beneath it as cut", "Si, with Fe at 1.38 Å, Si at 2.75 Å, Si at 5.09 Å, Fe at 6.47 Å, Si at 7.84 Å, Si at 10.18 Å and Fe at 11.55 Å beneath it as cut"]}, "method": {"name": "r²SCAN on a slab", "program": "dft", "known_error": "In our r²SCAN tests on four faces of Fe and Ni, work functions were 0.25 to 1.0 eV too low, and Fe's mean surface energy matched measurement; other magnets' are untested."}, "notes": ["The slab was started in the crystal's magnetic order, and no other was tried at the face.", "The surface stress is rough: in our test on one face of a metal, it went from 0.8 to 1.9 N/m with the mesh and the thickness.", "The moments are sizes, for each element's outermost atoms, however deep those lie. Each is within a sphere whose radius is about 0.4 of its atom's shortest bond, so a change in that bond at the face changes the value by that alone.", "The cut breaks 13.7 Si–Si (2.35 Å) bonds per nm², for the two new faces together.", "The slab's two sides differ, so its energy and stress are their means, and any pair of numbers is in the order of the terminations.", "The slab is bare and stoichiometric. A learned potential (PET-OMat) chose its cut and starting positions, from which r²SCAN relaxed it, with its middle held. A reconstruction may have been missed, and no other thickness was tried.", "The remaining notes are on the crystal's structure and ground state.", "r²SCAN puts the magnetic metals Cr, Fe and Co too low in energy beside many of their compounds, so one that has been made can seem unstable, most of all where that element is among its competing phases.", "r²SCAN can give a metal moments that are too large, or that the real one lacks, and can choose the wrong order."], "caution": "The crystal's structure or ground state is in some doubt; see the notes after the results.", "values": {"mean_surface_energy_J_per_m2": 2.09, "work_function_eV": [4.91, 4.93], "mean_tensile_surface_stress_averaged_over_directions_N_per_m": 2.7, "outer_atoms_move_out_from_slab_middle_A": [{"Si": 0.09}, {"Si": 0.07}], "moment_within_spheres_of_topmost_atoms_μB": [{"Mn": {"least": 0.5, "greatest": 1.01}}, {"Mn": {"least": 0.5, "greatest": 1.01}}], "their_moment_within_spheres_in_the_crystal_μB": [{"Mn": 0.72}, {"Mn": 0.72}]}, "structure": {"cell": {"a": 2.699, "c": 20.408}, "sites": [["Mn", "1a", 0, 0, 0], ["Fe", "1b", 0, 0, 0.5], ["Fe", "2g", 0, 0, 0.2508], ["Si", "2h", 0.5, 0.5, 0.0681], ["Si", "2h", 0.5, 0.5, 0.1831], ["Si", "2h", 0.5, 0.5, 0.318], ["Si", "2h", 0.5, 0.5, 0.4326]], "relaxed_in": "r²SCAN", "starting_structure": "a calculated one from the Materials Project", "slab": {"atoms": 24, "thickness_A": 20.4, "surface_cell": {"a": 2.7, "b": 5.4, "gamma": 90.0}}}, "ground_state": {"method": "r²SCAN", "program": "dft", "energy_above_hull_meV_per_atom": 67, "magnetic_order": "ferromagnetic", "kind_of_order_is_decided_in_this_method": false}, "notes_on_the_results": {"notes": ["Relaxing doubles the face's cell.", "Another cut of this face gives 2.35 J/m², as the mean of its two sides.", "The remaining notes are on the crystal's structure and ground state.", "The magnetic order is undecided, since the lowest states are too close to rank with confidence."]}, "run_times": {"this_property": ["The learned potential PET-OMat, first guess at the structure, which DFT may not use (12 atoms): 8 s on 4 vCPUs (AMD EPYC).", "The learned potential PET-OMat, screening and relaxations of candidate slabs, 4 runs: from 50 s (at most 96 atoms, 1 face) to 4.6 min (at most 96 atoms, 13 faces) on 16 vCPUs (AMD EPYC), summing to 7.8 min.", "r²SCAN relaxation in a fixed cell, 5 runs (spin-polarised, cell with vacuum): from 48 s (12 atoms, 196 k-points, 5 steps) to 13 min (60 atoms, 28 k-points, 11 steps) on 16 vCPUs (Intel Xeon), summing to 26 min.", "r²SCAN single point, 9 runs (spin-polarised): from 18 s to 4.7 min (both of those: 12 atoms, 1,764 k-points) on 16 vCPUs, summing to 23 min.", "Together these used 15 vCPU-hours.", "These runs were for 5 cuts of its faces together."]}}